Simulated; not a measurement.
{"formula": "Ba2NiMoO6", "space_group": "Fm-3m", "property": "pair of antisites", "of": {"defect": "Mo and Ni on each other's sites", "charge": 0}, "method": {"name": "r²SCAN+U (U = 2.4 eV on Ni and 2.7 eV on Mo) supercell, relaxed in a fixed cell", "program": "dft", "known_error": "It wasn't checked against measurement; in our tests larger cells changed it by up to 0.52 eV, and may change it by more where the two atoms aren't neighbours or leave their sites."}, "notes": ["Two nearby atoms of unlike elements, from among Ba, Mo and Ni, were exchanged in an antiferromagnetic supercell of 80 atoms that repeats every 11.4 Å, and all atoms were relaxed in the fixed cell.", "Only the neutral defect was calculated, though in a crystal with a gap a charged one may cost less.", "The remaining notes are on the crystal's structure and ground state.", "In our tests on oxides of divalent Mn or Ni, the gap in r²SCAN with a U was mostly too narrow, by up to 1.8 eV.", "r²SCAN+U can choose the wrong magnetic order, or give one to a crystal that really has none."], "caution": "Some of these results are doubtful; see the notes after them.", "structure": {"cell": {"a": 8.068}, "sites": [["Ba", "8c", 0.25, 0.25, 0.25], ["Ni", "4a", 0, 0, 0], ["Mo", "4b", 0.5, 0.5, 0.5], ["O", "24e", 0.2613, 0, 0]], "relaxed_in": "r²SCAN+U (U = 2.4 eV on Ni and 2.7 eV on Mo)", "starting_structure": "a measured one from the Crystallography Open Database"}, "values": {"energy_to_exchange_two_nearby_atoms_eV": 2.91}, "ground_state": {"method": "r²SCAN+U", "program": "dft", "energy_above_hull_meV_per_atom": 0, "magnetic_order": "antiferromagnetic"}, "notes_on_the_results": {"notes": ["The cheapest pair is Mo–Ni (4.03 Å), whose exchange takes 2.91 eV.", "The mean distance to the atoms that were nearest to each site goes from 1.93 to 2.10 Å with Ni on Mo's site (6 O, which end at 2.04 to 2.25 Å) and from 2.11 to 1.93 Å with Mo on Ni's site (6 O, which end at 1.82 to 2.02 Å).", "The exchanged atoms' moments: Ni +1.7 μB, against +1.7 on its own site. Each is counted in a sphere whose size follows the atom's shortest bond, so part of a change can come from that. The crystal's gap in r²SCAN+U is 2.76 eV, and the swap leaves 22.0 electrons in it, about 0.8 eV above the valence band (from 0.3 to 1.3 eV in this cell), and 1.0 electrons in it, about 1.6 eV above the valence band. Further filled levels lie up to about 0.2 eV above the valence band.", "With a U, electrons can settle in several states. Those beside the swap weren't fully searched, and no start moved an electron between atoms, so a lower state may have been missed.", "A learned potential (PET-OMat) gave DFT its first guess, and found no other low minimum by pushing the atoms around this pair, leaving aside any in which it goes back. Further pairs were relaxed only with that potential, which puts Ba–Ni (3.49 Å) and Ba–Mo (3.49 Å) higher, though it can misrank them."]}, "run_times": {"this_property": ["The learned potential PET-OMat, relaxations of a supercell with an antisite pair (80 atoms, 3 defect positions): 59 s on 16 vCPUs (AMD EPYC).", "r²SCAN+U relaxation in a fixed cell, 2 runs (80 atoms, 2×2×2 k-mesh, spin-polarised, 6 steps): 65 to 79 s each on 16 vCPUs (AMD EPYC).", "r²SCAN+U single point, 4 runs (80 atoms, spin-polarised): from 47 s (2×2×2 k-mesh) to 80 s (16 k-points) on 16 vCPUs (AMD EPYC), summing to 3.8 min.", "r²SCAN+U single point, 2 runs (20 atoms, spin-polarised): 15 s (32 k-points) and 17 s (64 k-points) on 4 vCPUs (AMD EPYC).", "Together these used 1.9 vCPU-hours.", "Its runs, timed or not, include those on the perfect crystal."]}}